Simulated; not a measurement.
{"molecule": "GeHF2", "what": "The cross section and rate for the ionisation of difluorogermyl radical by electrons, with its polarisability, in the gas", "formula": "HF2Ge", "about": "Each species is calculated as one molecule in vacuum, in its lowest form found. Molecules are chosen to fill series, and some have never been made.", "series": ["The ions of MHF2, in the gas", "The ions of GeF2X, in the gas", "The ions of GeHX2, in the gas", "The ions of GeHₙF2, in the gas", "The ions of GeH₃₋ₙFₙ, in the gas", "The ions of GeHFₙ, in the gas"], "method": {"structure": "The lowest form found of the neutral, a doublet, from starts that the learned potential OrbMol-v2 proposed. It was relaxed in ωB97X-D3(BJ), in PySCF.", "cross_section": "The binary-encounter-Bethe (BEB) model of Kim and Rudd (Phys. Rev. A 50, 3954), a formula with no fitted constant, on the binding and kinetic energies of Hartree–Fock orbitals from PySCF 2.15.1. Those are in def2-TZVP. The level with the largest share (95%) of the orbital that ωB97X-D3(BJ)'s ion lacks is moved to ωB97M-V's vertical ionisation energy, as is any that lies above that, and the others keep Hartree–Fock's energies, which are often too deep. The rates depend strongly on those levels, so they're rougher than the peak. It's the total over all the ions that a collision gives, but leaves out excitation followed by autoionisation. Orbitals of like energies are listed together. Atoms beyond Ne have that basis uncontracted, and SBKJC core potentials, after Huo and Kim (Chem. Phys. Lett. 319, 576). Ionisation from those cores is left out.", "on_G₀W₀'s_levels": "The same sum, on ωB97X-D3(BJ)'s orbitals in that basis, with their binding energies from PySCF's G₀W₀ (density-fitted, by analytic continuation), and with no level moved. Each estimates a band of the photoelectron spectrum, without spin–orbit coupling, though beyond about 20 eV a real band often breaks up into satellites. Levels that DFT puts deeper than 40 eV only keep DFT's energies, and are marked so. A level's make-up is Löwdin's, in the free atoms' orbitals. Each spin has levels of its own, which only roughly stand for the ion's multiplets.", "dipole_and_polarisability": "ωB97M-V without its VV10 term, in PySCF, with all electrons in x2c-TZVPPall and diffuse functions. The polarisability is the electronic part alone, from the dipole in small static fields."}, "checks_against_measurements": ["On 13 measured peak cross sections of main-group molecules (etchants, CO2 and halides of Si, Ga, Ge and Sn), BEB on Hartree–Fock's levels is off by a mean of 1.54 Å² (20.6%), and it misses the limits that were set beforehand (20% in values, 50% in their differences, and 85% of those with the right sign). Its mean signed error is -9.8%, and its largest is 3.71 Å². Its differences between related molecules are 38% off, and 10 of the 11 that are clearly not zero have the right sign. On those 13, BEB on G₀W₀'s levels is off by 22.7%, and misses the limits too. On 7 more (alcohols, oxides of nitrogen and C2H2), which are too few to judge, the two are off by 12.5% and 20.6%, or 16.1% and 19.5% with a rough value for SiMe4.", "The rates, and the cross sections away from the peak, aren't checked.", "On 240 measured photoelectron bands up to 20 eV, of 50 small closed-shell molecules with no metal (matched in order), G₀W₀ is off by a mean of 0.24 eV (1.6%) and at most 1.0 eV, which passes the limit of 3% that was set beforehand. On 58 measured first bands of closed shells, many with heavy atoms, G₀W₀ is off by a mean of 0.15 eV (1.3%) and at most 0.5 eV, which passes the limit of 3% that was set beforehand. Radicals' aren't checked.", "On 16 measured polarisabilities (of hydrides, halides, three metallocenes and OsO4), ωB97M-V is off by a mean of 0.31 Å³ (3.6%), which passes the limit of 6% that was set beforehand, as do its trends. It had no case like this one, so this counts as unchecked."], "vertical_ionisation_energy_eV": {"ωB97M-V": 10.19, "PBE0-D3(BJ)": 10.24, "r²SCAN-D4": 10.24, "B2GP-PLYP-D3(BJ)": 10.21, "CCSD(T)": 10.2}, "Hartree–Fock_orbitals_[binding_eV,kinetic_eV,electrons]": [[11.1, 25.4, 1, "moved to the ionisation energy"], [14.6, 37.4, 1], [15.8, 48.4, 1], [16.9, 84.7, 3], [17.4, 80.6, 2], [18.0, 73.7, 4], [18.5, 77.9, 1], [20.8, 53.5, 1], [21.8, 46.7, 1], [42.3, 103.3, 4], [715.0, 1013.4, 4]], "BEB_cross_section_Å²": {"12 eV": 0.133, "15 eV": 0.349, "20 eV": 1.03, "30 eV": 2.65, "50 eV": 4.21, "70 eV": 4.79, "100 eV": 4.96, "200 eV": 4.33, "500 eV": 2.75, "1000 eV": 1.73}, "its_peak": {"eV": 97, "Å²": 4.96}, "BEB_rate_coefficient_for_Maxwellian_electrons_m³_per_s": {"kT = 2 eV": {"value": 6.4e-17, "with_the_methods'_highest_and_lowest_ionisation_energies": [6.2e-17, 6.4e-17]}, "kT = 3 eV": {"value": 5.6e-16, "with_the_methods'_highest_and_lowest_ionisation_energies": [5.4e-16, 5.6e-16]}, "kT = 5 eV": {"value": 4.1e-15, "with_the_methods'_highest_and_lowest_ionisation_energies": [4.1e-15, 4.1e-15]}, "kT = 10 eV": {"value": 2.6e-14, "with_the_methods'_highest_and_lowest_ionisation_energies": [2.6e-14, 2.6e-14]}}, "on_G₀W₀'s_levels": {"G₀W₀_levels_[binding_eV,kinetic_eV,electrons,make-up]": [[10.4, 30.9, 1, "43% Ge 4p, 22% Ge 4s"], [13.9, 55.9, 1, "56% F 2p, 28% H 1s"], [14.5, 64.9, 1, "69% F 2p, 21% H 1s"], [14.8, 86.2, 3, "99% F 2p"], [15.2, 84.9, 1, "99% F 2p"], [15.4, 75.4, 1, "90% F 2p"], [15.8, 74.0, 1, "88% F 2p"], [16.1, 60.5, 2, "69% F 2p"], [16.4, 78.4, 2, "90% F 2p"], [19.2, 46.1, 1, "47% F 2p, 34% Ge 4s"], [19.7, 41.1, 1, "40% F 2p, 39% Ge 4s"], [36.3, 104.5, 3, "89% F 2s"], [36.8, 101.0, 1, "86% F 2s"], [673.4, 1012.9, 4, "100% F 1s", "DFT's"]], "BEB_cross_section_Å²": {"12 eV": 0.102, "15 eV": 0.322, "20 eV": 1.35, "30 eV": 3.18, "50 eV": 4.91, "70 eV": 5.52, "100 eV": 5.68, "200 eV": 4.92, "500 eV": 3.11, "1000 eV": 1.94}, "its_peak": {"eV": 94, "Å²": 5.68}, "BEB_rate_coefficient_for_Maxwellian_electrons_m³_per_s": {"kT = 2 eV": 6.2e-17, "kT = 3 eV": 6.1e-16, "kT = 5 eV": 4.9e-15, "kT = 10 eV": 3.1e-14}, "agreement": "Its first level, at 10.38 eV, is 2% above ωB97M-V's vertical ionisation energy. Its peak is 15% above that on Hartree–Fock's levels, and its rate at kT = 3 eV is 10% above theirs."}, "in_ωB97M-V": {"dipole_moment_D": 2.64, "mean_polarisability_Å³": 4.68}, "atoms_in_ωB97X-D3(BJ)_Å": "Ge 0.000 0.000 0.000; H 1.199 -0.786 -0.610; F 0.521 1.645 0.196; F -0.204 -0.571 1.627", "run_times": ["ωB97X-D3(BJ) relaxations of a neutral species, with its vibrations, and its single points in four functionals and with spin–orbit coupling, and its ions at that structure, its Hartree–Fock orbitals and its dipole in small fields, in PySCF (4 atoms): 123 s on 4 vCPUs (AMD EPYC).", "ωB97X-D3(BJ) single points of a neutral and its cation, with the neutral's Hartree–Fock orbitals and G0W0 levels, in PySCF (4 atoms): 19 s on 4 vCPUs (Intel Xeon)."]}